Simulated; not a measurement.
{"property": "formation energy and charge levels of a defect in a 2D semiconductor or insulator", "host": "monolayer WSe₂ (2H) under 2% biaxial compression", "formula": "WSe2", "defect": "Ti on a site of W", "symbol": "Ti_W", "series": ["Atoms on a site of W, in monolayer WSe₂ under 2% biaxial compression, with what is put in changing", "Ti_W in monolayer WSe₂, with the biaxial strain changing"], "method": "Plane-wave PAW DFT in our DFT code, on a free-standing monolayer that repeats only in its plane, with no symmetry and no vibrations. r²SCAN+rVV10 made 62 rough relaxations in a cell of 48 sites at one k-point, from different sites, remade bonds, random moves and net spins, and from the lowest neutral shapes among 120 relaxations in the learned potential PET-MAD and in another. r²SCAN+rVV10 relaxed the lowest few at each charge in the main cell of 108 sites at Γ, and HSE06, which has no dispersion here, relaxed the lowest few of those, and each charge's shape at the next. r²SCAN+rVV10 also tried HSE06's lowest. rev-vdW-DF2 relaxed only r²SCAN+rVV10's lowest, or failing that HSE06's. Each of these three functionals has its own lattice, which is strained and held. Forces were brought under 0.025 eV/Å. The charges from −2 to +2 were tried. The screened hybrid is a single point on HSE06's structure. It is r²SCAN with a share of exact exchange that follows the sheet's calculated screening, from 7% at short range to 100% at long range. Spin–orbit coupling is only in the values that name it, which are single points with any moment along the normal. Each listed charge's lowest state in the main cell was tested by our DFT code's search for lower electronic states. A charged cell is corrected to a lone defect by our own form of the dielectric-slab correction (after Komsa and others, Phys. Rev. X 4, 031044), with r²SCAN+rVV10's static polarisabilities and the far atoms' potentials.", "lab_check_and_known_error": "This kind missed its lab check for levels, sites and ionisation energies, and passed it for the type of doping. The levels were measured by tunnelling in Mo and W dichalcogenides on substrates, while these sheets are free, and are themselves uncertain by 0.1 to 0.35 eV. With spin–orbit shifts added, HSE06's one-electron levels missed 21 measured depths by 0.30 eV on average (14% of the gap, against a mark of 10%), mostly by being shallower, and ordered 87% of clearly different pairs rightly. Its charge transition levels missed 12 by 0.29 eV (15%), the screened hybrid's by 0.27 (14%), and both ordered only 55% rightly. HSE06 had the measured type of doping in 24 of 26 cases, and the site, shape or spin in 10 of 14, some of them measured on thicker crystals, and two hosts' ionisation energies missed by 3% on average. Before doubtful measurements were set aside those were 25 of 29, 10 of 15 and, for three hosts, 6%. No formation energy was checked against a measurement. In r²SCAN+rVV10, and mostly in Mo and W dichalcogenides, a cell about twice as large moved formation energies and levels by 0.02 eV on average (under 1% of the mean energy or gap), though a shallow carrier's can move by 0.2. In that functional VASP repeated 49 formation energies to 0.02 eV on average (0.7% of their mean size), and 99 levels to under 0.01 eV (0.3% of the gap). In 59 cases from across this kind, a search with three times the starts found an HSE06 state that was over 0.1 eV lower (4% of a typical gap) at 10 of 195 charges, by up to 0.85 eV, though at none in a Mo or W dichalcogenide.", "definitions": "A defect counts as named while its guests stay near their sites and no other atom leaves its own by most of a bond. Other defects of the same atoms, such as swaps, weren't searched in full. Charge transition levels are thermodynamic, between the lowest shapes and spins found at each charge, and include the weakly screened energy of charging a sheet in vacuum. Of the band gaps, only the screened hybrid's and G₀W₀'s have that energy too, so a level just beyond another method's edge (a negative depth) can be inside a free sheet's gap. The screened hybrid's depths can be a few tenths of an eV too large, as its gap is mostly wider than G₀W₀'s and lacks spin–orbit coupling. A substrate or a dielectric would narrow the gap, and make donors and acceptors shallower. A carrier spreads over the cell if its mean weight on the outer half of the atoms is over 60% of that on all. A charge that is only such a carrier isn't counted, and a method that doesn't hold a charge has no value for its levels. A defect that is positive at mid-gap acts as a donor, and one that is negative as an acceptor, while a neutral one may still be a deep trap. There two charges are given where a level lies within 0.1 eV, and a neutral defect's spread carrier counts as given up. The screening length is 2π times the in-plane polarisability. One-electron levels are Kohn–Sham eigenvalues above that method's valence band, aligned by the far atoms with no charge correction. They're among the ten bands on either side of the last filled one, less those that spread over the cell. Without spin or spin–orbit coupling each holds two electrons. HSE06's solid reservoirs have r²SCAN+rVV10's cells, which are scaled to its own minimum unless they hold layers, chains or molecules. In a limit that is rich in one of the host's elements, the monolayer sets the other's, and no further compound is considered. A method in which the monolayer is unstable against its elements has no such limits. Heights count from the bent sheet, and nearest atoms are in Å from the defect's middle, with z along the normal. Moments are Hirshfeld's. A small v is a vacancy.", "notes": ["Ti_W(+1) has another spin within 0.05 eV in HSE06, so its spin is undecided.", "Ti_W(0) has another spin within 0.05 eV in HSE06, so its spin is undecided.", "Ti_W(0) ended with other moments in r²SCAN+rVV10 with spin–orbit coupling than it started with.", "At the charge +2, HSE06 didn't hold a further hole at the defect."], "host_values": {"lattice_constants_Å": {"HSE06": [3.221], "r²SCAN+rVV10": [3.233], "rev-vdW-DF2": [3.238]}, "bonds_in_HSE06_Å": {"W–Se": [2.51]}, "band_gap_eV": {"HSE06": 2.15, "screened hybrid": 2.67, "r²SCAN+rVV10": 1.77, "rev-vdW-DF2": 1.55, "r²SCAN+rVV10 with spin–orbit coupling": 1.42}, "valence_band_from_the_vacuum_eV": {"HSE06": -5.4, "screened hybrid": -5.7, "r²SCAN+rVV10": -5.26, "rev-vdW-DF2": -5.24, "r²SCAN+rVV10 with spin–orbit coupling": -5.03}, "static_screening_length_in_r²SCAN+rVV10_Å": 43.5, "formation_energy_eV_per_formula_unit": {"HSE06": -1.9, "r²SCAN+rVV10": -1.58, "rev-vdW-DF2": -1.44}}, "formation_energy_when_neutral_eV": {"from hcp Ti and bcc W": {"HSE06": -0.46, "r²SCAN+rVV10": -0.68, "rev-vdW-DF2": -0.54}, "on the two limits": "They are lower bounds, since a guest's own compounds with the host's elements may form first, which can raise them by several eV.", "W-rich, with Ti from hcp Ti": {"HSE06": -0.46, "r²SCAN+rVV10": -0.68, "rev-vdW-DF2": -0.54}, "Se-rich, with Ti from hcp Ti": {"HSE06": -2.36, "r²SCAN+rVV10": -2.26, "rev-vdW-DF2": -1.98}}, "charge_with_the_Fermi_level_at_mid_gap": {"HSE06": "-1", "screened hybrid": "-1", "r²SCAN+rVV10": "-1", "rev-vdW-DF2": "-1"}, "charges_stable_within_the_gap": {"HSE06": [0, -1, -2], "screened hybrid": [1, 0, -1, -2]}, "charge_transition_levels": [{"transition": "(+1/0)", "from_the_vacuum_eV": {"HSE06": -5.51, "screened hybrid": -5.52, "r²SCAN+rVV10": -5.47, "rev-vdW-DF2": -5.53}, "above_the_valence_band_eV": {"HSE06": -0.11, "screened hybrid": 0.18, "r²SCAN+rVV10": -0.2, "rev-vdW-DF2": -0.3}, "below_the_conduction_band_eV": {"HSE06": 2.26, "screened hybrid": 2.48, "r²SCAN+rVV10": 1.97, "rev-vdW-DF2": 1.84}}, {"transition": "(0/-1)", "from_the_vacuum_eV": {"HSE06": -4.68, "screened hybrid": -4.69, "r²SCAN+rVV10": -4.67, "rev-vdW-DF2": -4.69, "r²SCAN+rVV10 with spin–orbit coupling": -4.55}, "above_the_valence_band_eV": {"HSE06": 0.72, "screened hybrid": 1.01, "r²SCAN+rVV10": 0.59, "rev-vdW-DF2": 0.55, "r²SCAN+rVV10 with spin–orbit coupling": 0.47}, "below_the_conduction_band_eV": {"HSE06": 1.43, "screened hybrid": 1.66, "r²SCAN+rVV10": 1.17, "rev-vdW-DF2": 1.0, "r²SCAN+rVV10 with spin–orbit coupling": 0.95}}, {"transition": "(-1/-2)", "from_the_vacuum_eV": {"HSE06": -3.78, "screened hybrid": -3.8, "r²SCAN+rVV10": -3.79, "rev-vdW-DF2": -3.82, "r²SCAN+rVV10 with spin–orbit coupling": -3.73}, "above_the_valence_band_eV": {"HSE06": 1.62, "screened hybrid": 1.9, "r²SCAN+rVV10": 1.48, "rev-vdW-DF2": 1.42, "r²SCAN+rVV10 with spin–orbit coupling": 1.3}, "below_the_conduction_band_eV": {"HSE06": 0.53, "screened hybrid": 0.76, "r²SCAN+rVV10": 0.29, "rev-vdW-DF2": 0.13, "r²SCAN+rVV10 with spin–orbit coupling": 0.12}}], "agreement_of_the_methods": "HSE06, r²SCAN+rVV10 and rev-vdW-DF2 agree on the sign of the formation energy from the elements, and span 0.22 eV, or 32% of the largest. HSE06, screened hybrid, r²SCAN+rVV10 and rev-vdW-DF2 agree on its charge at mid-gap. From the vacuum, the 4 functionals' (+1/0) levels span 0.06 eV, or 3% of HSE06's gap. From the vacuum, the 4 functionals' (0/-1) levels span 0.02 eV, or 1% of HSE06's gap. From the vacuum, the 4 functionals' (-1/-2) levels span 0.04 eV, or 2% of HSE06's gap.", "states": [{"charge": 1, "method": "HSE06", "net_spin_μB": 3, "structure": "One Ti lies on a site of W, with 6 Se at 2.52 Å and 6 W at 3.29 Å.", "largest_moments_μB": ["Ti 0.50", "W 0.27", "W 0.27", "W 0.27", "W 0.27", "W 0.27", "W 0.27"], "Bader_charges_e": ["Ti +1.59"], "one_electron_levels_in_the_gap_eV": {"HSE06": ["1.96: up, empty, 57% on W, 43% on Se", "0.50 (×2): down, empty, 59% on W, 31% on Se, 11% on Ti", "0.56: down, empty, 51% on W, 34% on Se, 15% on Ti"]}, "charge_correction_eV": 0.73, "nearest_atoms": ["Ti 0.00 0.00 0.00", "Se 0.00 1.89 1.66", "Se 0.00 1.89 -1.66", "Se 1.64 -0.94 1.66", "Se 1.64 -0.95 -1.66", "Se -1.64 -0.95 -1.66", "Se -1.64 -0.95 1.66", "W -1.62 2.86 0.00", "W 1.67 -2.84 0.00", "W 3.29 -0.02 0.00", "W -3.29 -0.02 0.00", "W 1.62 2.86 0.00", "W -1.67 -2.84 0.00"], "next_states_found": [{"higher_by_eV": {"HSE06": 0.04}, "net_spin_μB": 1, "structure": "One Ti lies on a site of W, with 6 Se at 2.51 Å and 6 W at 3.29 Å."}]}, {"charge": 0, "method": "HSE06", "net_spin_μB": 2, "structure": "One Ti lies 0.07 Å sideways from a site of W, with 6 Se at 2.50 (×4) and 2.55 (×2) Å and 6 W at 3.19 (×2), 3.28 (×2) and 3.35 (×2) Å.", "largest_moments_μB": ["Ti 0.31", "W 0.28", "W 0.28", "W 0.27", "W 0.27"], "Bader_charges_e": ["Ti +1.58"], "one_electron_levels_in_the_gap_eV": {"HSE06": ["0.66 (×2): down, empty, 55% on W, 33% on Se, 12% on Ti"], "r²SCAN+rVV10 with spin–orbit coupling": ["0.19 (×2): empty"]}, "nearest_atoms": ["Ti 0.00 0.00 0.00", "Se 1.63 -0.88 1.68", "Se 1.63 -0.88 -1.68", "Se 0.00 1.94 1.65", "Se 0.00 1.94 -1.65", "Se -1.63 -0.87 1.68", "Se -1.63 -0.87 -1.68", "W 1.60 -2.75 0.00", "W -1.60 -2.75 0.00", "W 3.28 0.03 0.00", "W -3.28 0.03 0.00", "W -1.62 2.93 0.00", "W 1.62 2.93 0.00"], "next_states_found": [{"higher_by_eV": {"HSE06": 0.02}, "net_spin_μB": 0, "structure": "One Ti lies 0.06 Å sideways from a site of W, with 6 Se at 2.50 (×4) and 2.54 (×2) Å and 6 W at 3.19 (×2), 3.27 (×2) and 3.35 (×2) Å. Its moments are opposed (a broken-symmetry state), so this isn't a true gap between multiplets."}]}, {"charge": -1, "method": "HSE06", "net_spin_μB": 1, "structure": "One Ti lies 0.06 Å sideways from a site of W, with 6 Se at 2.48 (×2) and 2.53 (×4) Å and 6 W at 3.18 (×2), 3.25 (×2) and 3.33 (×2) Å.", "largest_moments_μB": ["W 0.27", "W 0.26", "Ti 0.13"], "Bader_charges_e": ["Ti +1.57"], "one_electron_levels_in_the_gap_eV": {"HSE06": ["0.19 (×2): up, filled, 62% on W, 31% on Se, 8% on Ti", "0.13: down, filled, 55% on W, 33% on Se, 13% on Ti", "0.19: down, filled, 63% on W, 29% on Se, 7% on Ti", "0.85: down, empty, 54% on W, 35% on Se, 12% on Ti"], "r²SCAN+rVV10 with spin–orbit coupling": ["0.06: filled", "0.17: filled", "0.32: empty"]}, "charge_correction_eV": 0.79, "nearest_atoms": ["Ti 0.00 0.00 0.00", "Se 1.56 -0.90 1.70", "Se 1.56 -0.90 -1.70", "Se -0.05 1.90 1.66", "Se -0.05 1.90 -1.66", "Se -1.67 -0.91 1.66", "Se -1.67 -0.91 -1.66", "W 1.55 -2.77 0.00", "W 3.18 0.04 0.00", "W 1.59 2.84 0.00", "W -1.66 -2.79 0.00", "W -1.65 2.89 0.00", "W -3.33 -0.02 0.00"]}, {"charge": -2, "method": "HSE06", "net_spin_μB": 0, "structure": "One Ti lies on a site of W, with 6 Se at 2.51 Å and 6 W at 3.24 Å.", "Bader_charges_e": ["Ti +1.56"], "one_electron_levels_in_the_gap_eV": {"HSE06": ["0.25: filled, 50% on W, 35% on Se, 16% on Ti", "0.38 (×2): filled, 57% on W, 33% on Se, 10% on Ti"], "r²SCAN+rVV10 with spin–orbit coupling": ["0.02 (×2): filled", "0.11 (×2): filled", "0.31 (×2): filled"]}, "charge_correction_eV": 3.15, "nearest_atoms": ["Ti 0.00 0.00 0.00", "Se -1.61 -0.93 1.68", "Se -1.61 -0.93 -1.68", "Se 0.00 1.86 1.68", "Se 0.00 1.86 -1.68", "Se 1.61 -0.93 1.68", "Se 1.61 -0.93 -1.68", "W 1.62 -2.81 0.00", "W 1.62 2.81 0.00", "W -3.25 0.00 0.00", "W -1.62 2.81 0.00", "W 3.24 0.00 0.00", "W -1.63 -2.81 0.00"]}], "run_times": ["r²SCAN+rVV10 single point in our DFT code (48 atoms): 22 s on 4 vCPUs (AMD EPYC).", "r²SCAN+rVV10 rough relaxations of the search, up to eight in turn, in our DFT code, 15 runs (48 atoms): 55 to 1,239 s each on 4 vCPUs (AMD EPYC 9755).", "relaxations with a learned potential, and not DFT (48 atoms): 2 s on one shared H100.", "relaxations with the learned potential PET-MAD, and not DFT (48 atoms): 91 s on 16 vCPUs (AMD EPYC).", "r²SCAN+rVV10 single point in our DFT code, 6 runs (108 atoms): 67 to 139 s each on 16 vCPUs (AMD EPYC 9755, Intel Xeon, Intel Xeon 6975P-C).", "r²SCAN+rVV10 relaxation in our DFT code, 8 runs (108 atoms): 95 to 254 s each on 16 vCPUs (AMD EPYC 9755, Intel Xeon 6975P-C).", "HSE06 single point in our DFT code (108 atoms): 206 s on 16 vCPUs (Intel Xeon).", "HSE06 relaxation in our DFT code, 9 runs (108 atoms): 13 to 26 s each on one H100.", "HSE06 search for a lower electronic state in our DFT code, 4 runs (108 atoms): 41 to 59 s each on one H100.", "r²SCAN+rVV10 search for a lower electronic state in our DFT code, 5 runs (108 atoms): 355 to 2,033 s each on 16 vCPUs (AMD EPYC 9755).", "screened hybrid single point in our DFT code (108 atoms): 26 s on one H100.", "screened hybrid single point with a search for a lower electronic state in our DFT code, 4 runs (108 atoms): 44 to 104 s each on one H100.", "rev-vdW-DF2 single point in our DFT code (108 atoms): 39 s on 16 vCPUs (Intel Xeon).", "rev-vdW-DF2 relaxation with a search for a lower electronic state in our DFT code, 4 runs (108 atoms): 83 to 341 s each on 16 vCPUs (AMD EPYC 9755, Intel Xeon 6975P-C).", "r²SCAN+rVV10 spin–orbit single point in our DFT code (108 atoms): 21 s on one H100.", "r²SCAN+rVV10 spin–orbit single point with a search for a lower electronic state in our DFT code, 4 runs (108 atoms): 20 to 157 s each on one H100."]}